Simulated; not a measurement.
{"formula": "SnSe2", "space_group": "P-3m1", "property": "relaxed structure and ground state", "method": {"name": "revPBE", "program": "dft", "in_general": "The crystal is relaxed with density functional theory in a plane-wave PAW code, using revPBE, a GGA functional, with spin. DFT starts from a learned potential's guess (PET-MAD or PET-OMat) where that lies near the starting structure, and from the starting structure too where the guess goes far. A few collinear magnetic orders are tried wherever a moment survives, and the relaxation keeps the starting symmetry unless such an order lowers it. All this is at 0 K, for perfectly ordered crystals, without zero-point energy, spin–orbit coupling, a Hubbard U or long-range dispersion forces."}, "caution": "Some of these results are doubtful; see the notes after them.", "values": {"volume_Å3_per_atom": 40.38, "density_g_per_cm3": 3.79, "formation_energy_eV_per_atom": -0.316, "band_gap_eV": 0.83, "least_direct_gap_eV": 1.13, "magnetic_order": "none"}, "structure": {"cell": {"a": 3.901, "c": 9.191}, "sites": [["Sn", "1a", 0, 0, 0], ["Se", "2d", "1/3", "2/3", 0.1737]], "relaxed_in": "revPBE", "starting_structure": "a measured one from the Crystallography Open Database", "before_relaxation": {"space_group": "P-3m1", "cell": {"a": 3.811, "c": 6.136}, "sites": [["Sn", "1a", 0, 0, 0], ["Se", "2d", "1/3", "2/3", 0.249]]}}, "measured": ["Measured at an unlisted temperature: a = 3.811 Å and c = 6.136 Å (Liu and Chang, Journal of Alloys and Compounds, 1992; COD 1548807). The relaxed volume is 57.0% larger. In the measured cell, the relaxed fractional coordinates put every atom within 0.47 Å of its measured place."], "notes_on_the_results": {"notes": ["Relaxed SnSe₂: space group P-3m1, 3 atoms in the primitive cell, 40.38 Å³ per atom, 3.79 g/cm³", "Neighbours: Sn has 6 Se at 2.76 Å [SnSe₆ octahedron]. Se has 3 Sn at 2.76 Å. The shortest Sn–Sn distance is 3.90 Å.", "The strongest bonds, judged by their lengths, form layers, and the shortest contact between those is Se–Se at 6.41 Å.", "DFT ends in this structure from a learned potential's guess, which lay near the starting structure.", "Formation energy: −0.316 eV per atom, from grey Sn (space group Fd-3m) and trigonal Se (space group P3_121).", "Magnetism: no moments survive from a start with parallel spins.", "Band gap (revPBE): 0.83 eV, indirect, from a point near k = (0.13, 0, 0.13) to L. The least direct gap is 1.13 eV, at L. Here k is in the reciprocal axes of the conventional cell."], "on_the_method": {"caveats": ["Its layers, chains or molecules are all but unbound in this functional, so its volume probably depends on where the relaxation stopped."]}}, "run_times": {"this_calculation": ["revPBE single point (3 atoms, 144 k-points, spin-polarised): 4 s on 4 vCPUs (AMD EPYC).", "revPBE relaxation, 3 runs (3 atoms): from 4 s (243 k-points, 2 steps) to 12 s (288 k-points, 16 steps) on 4 vCPUs (AMD EPYC), summing to 21 s.", "revPBE single point with band energies, 3 runs (3 atoms, 243 k-points): from 3 s (bands at 11 k-points) to 6 s (bands at 140 k-points) on 4 vCPUs (AMD EPYC), summing to 13 s.", "Together these used 2.5 vCPU-minutes."]}}